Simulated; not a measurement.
{"formula": "Ti2Pd3Cu3", "space_group": "R32", "property": "plasma frequency and Fermi velocity", "method": {"name": "r²SCAN", "program": "The DFT code and BoltzTraP2 26.3.1", "known_error": "In our tests on 28 metals, its plasma frequencies missed the measured ones by 13% in the median and were mostly too high, most of all in the magnets Fe and FeSn, at 1.7 and 2.6 times the measured."}, "notes": ["BoltzTraP2 interpolated the bands from 213 irreducible k-points. The sums over the Fermi surface are at 300 K, without spin–orbit coupling. The plasma frequency is Drude's, unscreened. All electrons are taken to have one mean free path λ, which isn't calculated. Correlations that make electrons heavier are left out."], "structure": {"cell": {"a": 6.885, "c": 8.159}, "sites": [["Ti", "6c", 0, 0, 0.2558], ["Pd", "9d", 0.7405, 0, 0], ["Cu", "9e", 0.2673, 0, 0.5]], "relaxed_in": "r²SCAN", "starting_structure": "a calculated one from the Alexandria database"}, "values": {"plasma_frequency_eV": 3.56, "rms_fermi_velocity_1e5_m_per_s": 3.67, "resistivity_times_mean_free_path_1e-16_ohm_m2": 15.7, "lowest_plasma_frequency_eV": 3.4, "highest_plasma_frequency_eV": 3.64, "resistivity_times_mean_free_path_along_best_axis_1e-16_ohm_m2": 15.3, "resistivity_times_mean_free_path_along_worst_axis_1e-16_ohm_m2": 16.6}, "ground_state": {"method": "r²SCAN", "program": "dft", "energy_above_hull_meV_per_atom": 47, "magnetic_order": "none"}, "notes_on_the_results": {"notes": ["The plasma frequency is 3.64 eV in the ab plane and 3.40 along c, with a root mean square of 3.56. On their own k-mesh, these sums have 0.50 states per eV and atom at the Fermi level.", "The resistivity times λ is 15.3 × 10⁻¹⁶ Ω m² in the ab plane and 16.6 along c, with a harmonic mean of 15.7."]}, "run_times": {"this_property": ["r²SCAN single point with band energies (8 atoms, 500 k-points, bands at 88 k-points): 23 s on 4 vCPUs (AMD EPYC).", "r²SCAN single point with band energies, 2 runs (8 atoms, 500 k-points): 13 s (bands at 213 k-points) and 14 s (bands at 320 k-points) on 16 vCPUs (AMD EPYC).", "BoltzTraP2, band interpolation and Boltzmann transport, 2 runs (8 atoms, 3 bands): 3 s (88 irreducible k-points) and 3 s (213 irreducible k-points) on 4 vCPUs (AMD EPYC).", "Together these used 9.1 vCPU-minutes."]}}